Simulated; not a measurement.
{"layers_of": "C2H4", "formula": "C2H4", "series": "Only the coverage changes.", "face": "Ir(211)", "about": "Part of a network of reactions for the thermal atomic layer deposition of Ir on itself. The slab was cut from the crystal at rev-vdW-DF2's lattice (a = 3.859 Å), and is 8.5 Å thick, with its lowest 50% of atoms held. It has (111) terraces three atoms wide, between (100) steps. In rev-vdW-DF2's tests of this slab with Cl, CO and an adatom, a finer k-mesh than the energies' moved an energy of adsorption by up to 0.008 eV (0.4%), a wider cell (where the site was the same) by 0.009 eV (0.5%), and more held layers by 0.02 eV (1.2%), where the percentages are of those energies' mean size.", "method": "Plane-wave PAW DFT in our DFT code. rev-vdW-DF2 made the structures and vibrations, from starts that learned potentials proposed, and r²SCAN+rVV10, optB88-vdW and RPBE are single points on those structures. optB88-vdW is close kin to rev-vdW-DF2, so their agreement shows little. RPBE has no dispersion, so it binds large fragments too weakly, to the slab and to each other. A star marks what is adsorbed. Energies are electronic, with no zero-point energy unless they say so. PET-MAD ran with D3 dispersion. The slab is Ir72, with its lowest 36 atoms held, in a cell of 1.09 nm² by 25 Å, with a dipole correction. Its k-mesh is 2×2 shifted for structures and 3×3 shifted for energies, which are extrapolated from a Gaussian smearing of 0.2 eV. Each energy had a search for lower electronic states. rev-vdW-DF2's also tested for a magnet, and the other methods have spin only where it found one. Each layer is the lowest that was found with every copy whole and touching the slab, and with no atom of the slab over about 1.8 Å from its site. It has to repeat with the cell, so an order that doesn't fit is missed. Copies may not come within bonding distance, of about 1.25 single bonds, except by metal, Si or B atoms, or as bare P. Nothing here tests a layer against breaking up, or against a compound of the film.", "known_errors": ["Against 9 binding energies of H, O and small molecules on Ru, Rh and Ir, derived from measurements, the mean absolute error was 0.33 eV (29% of the mean size) in rev-vdW-DF2, 0.49 (43%) in r²SCAN+rVV10, 0.33 (29%) in optB88-vdW and 0.29 (25%) in RPBE. In rev-vdW-DF2, all of them were too strong. RPBE's error is mostly that of NH₃ and two alkanes, which it binds too weakly or not at all. In rev-vdW-DF2, 7 differences between them of over 0.2 eV (0.61 on average) were 25% off, and 100% had the right sign. So rev-vdW-DF2 missed our pass mark (0.2 eV and 25%, with differences under 50% off and 85% right in sign). Trends between faces are barely tested. No measured case had a halogen, a precursor or a large ligand, or was on Mo or a compound.", "Against the 7 densest layers seen in vacuum on Ru and Rh, the mean absolute error was 0.10 of a layer (17% of the mean size) in rev-vdW-DF2, 0.14 (23%) in r²SCAN+rVV10, 0.10 (17%) in optB88-vdW and 0.08 (14%) in RPBE. Ours end where one more molecule binds by under 30 kT, partly at assumed temperatures, and Cl's and Br's were 56% and 31% too dense in rev-vdW-DF2, though slow sticking may limit the measured ones. Against 2 measured falls of binding with coverage on Ru, the mean absolute error was 0.18 eV (41% of the mean size) in rev-vdW-DF2, 0.15 (34%) in r²SCAN+rVV10, 0.18 (40%) in optB88-vdW and 0.07 (16%) in RPBE. So rev-vdW-DF2 met our pass mark (20% in the layers, and 0.2 eV and 50% in the falls). No measured case was of a large ligand, or on Mo or a compound.", "For 42 random fragments and faces, a search twice as long from another seed differed by 0.010 eV a copy on average over 216 counts (4% of their mean change with coverage), and 0.24 at worst, where no atom of the slab had moved by over 0.8 Å. Where one had, it was 0.037 eV a copy on average over 69 counts (11% of their mean change with coverage), and 0.23 at worst.", "In 54 random cases with no spin in the narrower cells, VASP's r²SCAN+rVV10 gave the changes in a copy's mean energy with coverage within 0.011 eV of this program's on average (2.4% of their mean size), and 0.05 eV at worst."], "search": "At each count the learned potential PET-MAD began 80 to 112 relaxations, of ordered and random arrangements and of changes to the lowest. Another learned potential also ranked the lowest, with short anneals. DFT relaxed up to 5 of each count, and a lower one may exist.", "reaction": "C2H4(g) → C2H4*", "how_to_read": "A further copy's energy is the mean for those added since the row before. Structures have z from the clean slab's highest atom, and leave out H. Distances between copies leave out H.", "clean_face_in_rev-vdW-DF2": {"sides_Å": [[10.57, 0.0], [-2.11, 10.35]], "repeats_of_its_smallest_cell": 6, "work_function_eV": 5.53, "highest_atoms_Å": "Ir 5.99 0.87 -2.24; Ir 5.99 9.50 -2.24; Ir 3.88 2.59 -2.25; Ir 8.11 7.77 -2.24; Ir -0.35 6.05 -2.25; Ir 1.77 4.32 -2.24; Ir 0.00 8.63 -1.35; Ir 2.11 6.90 -1.35; Ir 0.00 0.00 -1.35; Ir 4.23 5.18 -1.35; Ir 6.34 3.45 -1.35; Ir 8.45 1.72 -1.35; Ir 2.45 9.48 -0.72; Ir 4.57 7.75 -0.72; Ir 2.45 0.85 -0.72; Ir 6.68 6.03 -0.72; Ir 8.79 4.30 -0.72; Ir 0.34 2.57 -0.72; Ir 4.87 1.65 0.00; Ir 6.98 -0.08 0.00; Ir 2.76 3.38 0.00; Ir 6.98 8.55 0.00; Ir -1.47 6.83 0.00; Ir 0.64 5.10 0.00"}, "layers": [{"copies": 1, "per_nm²": 0.9, "each_further_copy_eV": {"rev-vdW-DF2": -2.01, "r²SCAN+rVV10": -2.26, "optB88-vdW": -1.94, "RPBE": -1.32, "range": "0.94 eV, 50% of their mean size (0.32 eV without RPBE)", "signs": "agree"}, "in_rev-vdW-DF2": {"copies_by_their_bonds": {"C to 1 Ir (×2)": 1}, "bonds_to_the_slab_Å": {"C–Ir": "2.12"}, "mean_bader_charge_e": -0.1, "work_function_eV": 5.13, "largest_move_of_a_slab_atom_Å": 0.05, "structure_Å": "C 5.89 10.55 1.88; C 7.04 9.61 1.88"}}, {"copies": 2, "per_nm²": 1.8, "each_further_copy_eV": {"rev-vdW-DF2": -2.01, "r²SCAN+rVV10": -2.27, "optB88-vdW": -1.95, "RPBE": -1.3, "range": "0.97 eV, 52% of their mean size (0.32 eV without RPBE)", "signs": "agree"}, "mean_of_all_copies_eV": {"rev-vdW-DF2": -2.01, "r²SCAN+rVV10": -2.27, "optB88-vdW": -1.95, "RPBE": -1.31}, "in_rev-vdW-DF2": {"copies_by_their_bonds": {"C to 1 Ir (×2)": 2}, "bonds_to_the_slab_Å": {"C–Ir": "2.11 to 2.12"}, "to_the_nearest_other_copy_Å": "3.95", "mean_bader_charge_e": -0.12, "work_function_eV": 4.82, "largest_move_of_a_slab_atom_Å": 0.06, "structure_Å": "C 2.81 4.44 1.88; C 1.66 5.39 1.87; C 8.02 8.83 1.87; C 9.17 7.89 1.87"}}, {"copies": 3, "per_nm²": 2.7, "each_further_copy_eV": {"rev-vdW-DF2": -2.01, "r²SCAN+rVV10": -2.27, "optB88-vdW": -1.96, "RPBE": -1.28, "range": "0.99 eV, 53% of their mean size (0.31 eV without RPBE)", "signs": "agree"}, "mean_of_all_copies_eV": {"rev-vdW-DF2": -2.01, "r²SCAN+rVV10": -2.27, "optB88-vdW": -1.95, "RPBE": -1.3}, "in_rev-vdW-DF2": {"copies_by_their_bonds": {"C to 1 Ir (×2)": 3}, "bonds_to_the_slab_Å": {"C–Ir": "2.11 to 2.12"}, "to_the_nearest_other_copy_Å": "3.96", "mean_bader_charge_e": -0.14, "work_function_eV": 4.57, "largest_move_of_a_slab_atom_Å": 0.05, "structure_Å": "C 2.83 4.44 1.87; C 1.68 5.39 1.87; C 8.02 8.84 1.87; C 9.17 7.90 1.87; C 7.06 1.00 1.87; C 5.91 1.94 1.87"}}, {"copies": 4, "per_nm²": 3.7, "each_further_copy_eV": {"rev-vdW-DF2": -1.38, "r²SCAN+rVV10": -1.65, "optB88-vdW": -1.34, "RPBE": -0.51, "range": "1.14 eV, 93% of their mean size (0.31 eV without RPBE)", "signs": "agree"}, "mean_of_all_copies_eV": {"rev-vdW-DF2": -1.85, "r²SCAN+rVV10": -2.11, "optB88-vdW": -1.8, "RPBE": -1.1}, "in_rev-vdW-DF2": {"copies_by_their_bonds": {"C to 1 Ir (×2)": 4}, "bonds_to_the_slab_Å": {"C–Ir": "2.11 to 2.17"}, "to_the_nearest_other_copy_Å": "3.35 to 3.36", "mean_bader_charge_e": -0.12, "work_function_eV": 4.49, "largest_move_of_a_slab_atom_Å": 0.1, "structure_Å": "C 1.69 5.40 1.84; C 2.85 4.47 1.84; C 5.92 10.58 1.84; C 7.07 9.64 1.84; C 5.51 2.44 2.00; C 4.62 1.35 2.21; C -0.84 7.60 2.01; C -1.73 6.51 2.21"}}, {"copies": 5, "per_nm²": 4.6, "each_further_copy_eV": {"rev-vdW-DF2": -0.69, "r²SCAN+rVV10": -0.86, "optB88-vdW": -0.7, "RPBE": 0.26, "range": "1.12 eV, 178% of their mean size (0.17 eV without RPBE)", "signs": "differ, but only by RPBE's"}, "mean_of_all_copies_eV": {"rev-vdW-DF2": -1.62, "r²SCAN+rVV10": -1.86, "optB88-vdW": -1.58, "RPBE": -0.83}, "in_rev-vdW-DF2": {"copies_by_their_bonds": {"C to 1 Ir (×2)": 5}, "bonds_to_the_slab_Å": {"C–Ir": "2.11 to 2.20"}, "to_the_nearest_other_copy_Å": "3.38 to 3.61", "mean_bader_charge_e": -0.13, "work_function_eV": 4.38, "largest_move_of_a_slab_atom_Å": 0.26, "structure_Å": "C 1.18 4.78 2.08; C 2.47 4.03 2.04; C 6.02 10.70 1.80; C 7.22 9.81 1.77; C 5.49 2.47 2.01; C 4.70 1.30 2.21; C 9.83 7.68 1.96; C 8.89 6.64 2.22; C 3.51 7.47 1.45; C 4.84 7.00 1.59"}}, {"copies": 6, "per_nm²": 5.5, "each_further_copy_eV": {"rev-vdW-DF2": -0.99, "r²SCAN+rVV10": -1.05, "optB88-vdW": -0.98, "RPBE": 0.28, "range": "1.33 eV, 161% of their mean size (0.07 eV without RPBE)", "signs": "differ, but only by RPBE's"}, "mean_of_all_copies_eV": {"rev-vdW-DF2": -1.52, "r²SCAN+rVV10": -1.73, "optB88-vdW": -1.48, "RPBE": -0.65}, "in_rev-vdW-DF2": {"copies_by_their_bonds": {"C to 1 Ir (×2)": 6}, "bonds_to_the_slab_Å": {"C–Ir": "2.11 to 2.15"}, "to_the_nearest_other_copy_Å": "3.46", "mean_bader_charge_e": -0.19, "work_function_eV": 4.47, "largest_move_of_a_slab_atom_Å": 0.14, "structure_Å": "C 6.81 0.70 2.05; C 5.71 1.72 2.04; C 7.82 8.62 2.04; C 8.92 7.60 2.05; C 1.48 5.16 2.04; C 2.58 4.15 2.05; C 4.70 6.93 1.36; C 5.80 5.91 1.33; C 0.47 10.38 1.36; C 1.57 9.35 1.33; C 8.93 3.48 1.36; C 10.03 2.45 1.33"}}, {"copies": 7, "per_nm²": 6.4, "each_further_copy_eV": {"rev-vdW-DF2": 0.08, "r²SCAN+rVV10": -0.28, "optB88-vdW": 0.26, "RPBE": 1.56, "range": "1.84 eV, 338% of their mean size (0.54 eV without RPBE)", "signs": "differ"}, "mean_of_all_copies_eV": {"rev-vdW-DF2": -1.29, "r²SCAN+rVV10": -1.52, "optB88-vdW": -1.23, "RPBE": -0.33}, "in_rev-vdW-DF2": {"copies_by_their_bonds": {"C to 1 Ir (×2)": 6, "C to 1 Ir; C to 2 Ir": 1}, "bonds_to_the_slab_Å": {"C–Ir": "2.10 to 2.42"}, "to_the_nearest_other_copy_Å": "3.12 to 3.38", "mean_bader_charge_e": -0.2, "work_function_eV": 4.39, "largest_move_of_a_slab_atom_Å": 0.17, "structure_Å": "C 7.77 4.23 1.26; C 6.63 5.20 1.27; C 0.05 2.68 1.54; C 0.36 4.09 1.95; C 1.40 9.52 1.31; C 0.28 10.51 1.31; C 7.82 0.72 2.00; C 6.93 -0.36 2.25; C 3.61 3.31 2.05; C 4.77 2.37 2.05; C 2.40 6.60 0.83; C 3.79 7.05 1.20; C 9.00 7.49 2.06; C 7.85 8.45 2.05"}}, {"copies": 8, "per_nm²": 7.3, "each_further_copy_eV": {"rev-vdW-DF2": 0.93, "r²SCAN+rVV10": 0.65, "optB88-vdW": 1.12, "RPBE": 2.34, "range": "1.69 eV, 134% of their mean size (0.47 eV without RPBE)", "signs": "agree"}, "mean_of_all_copies_eV": {"rev-vdW-DF2": -1.01, "r²SCAN+rVV10": -1.25, "optB88-vdW": -0.94, "RPBE": 0.0}, "in_rev-vdW-DF2": {"copies_by_their_bonds": {"C to 1 Ir (×2)": 6, "C to 1 Ir; C to 2 Ir; H to 1 Ir": 2}, "bonds_to_the_slab_Å": {"C–Ir": "2.08 to 2.43", "H–Ir": "1.92"}, "to_the_nearest_other_copy_Å": "2.95 to 3.28", "mean_bader_charge_e": -0.2, "work_function_eV": 4.3, "largest_move_of_a_slab_atom_Å": 0.18, "structure_Å": "C 2.38 3.00 2.24; C 3.22 4.14 2.18; C 6.61 8.17 2.24; C 7.44 9.31 2.18; C 2.85 8.61 1.36; C 3.61 7.35 1.17; C 9.19 3.43 1.36; C 9.95 2.17 1.17; C -0.13 10.28 1.16; C -0.23 8.85 0.70; C 6.21 5.10 1.16; C 6.11 3.67 0.70; C 0.45 5.90 2.08; C -0.96 6.41 2.18; C 6.79 0.72 2.08; C 5.38 1.23 2.18"}}, {"copies": 9, "per_nm²": 8.2, "each_further_copy_eV": {"rev-vdW-DF2": 3.23, "r²SCAN+rVV10": 2.98, "optB88-vdW": 3.48, "RPBE": 4.82, "range": "1.84 eV, 51% of their mean size (0.50 eV without RPBE)", "signs": "agree"}, "mean_of_all_copies_eV": {"rev-vdW-DF2": -0.54, "r²SCAN+rVV10": -0.78, "optB88-vdW": -0.45, "RPBE": 0.54}, "in_rev-vdW-DF2": {"copies_by_their_bonds": {"C to 1 Ir (×2)": 7, "C to 1 Ir; C to 2 Ir; H to 1 Ir": 2}, "bonds_to_the_slab_Å": {"C–Ir": "2.05 to 2.37", "H–Ir": "1.75 to 1.77"}, "to_the_nearest_other_copy_Å": "2.78 to 3.05", "mean_bader_charge_e": -0.2, "work_function_eV": 4.08, "largest_move_of_a_slab_atom_Å": 0.3, "structure_Å": "C 8.78 4.06 1.44; C 10.16 4.39 1.86; C 1.91 8.28 0.94; C 2.02 6.87 0.57; C 10.32 1.41 0.99; C 10.49 -0.03 0.65; C 4.71 7.25 1.37; C 6.06 7.61 1.80; C 4.00 0.73 1.85; C 2.60 0.53 1.46; C 6.65 -0.08 2.41; C 7.93 0.48 2.27; C 5.82 4.16 0.68; C 5.76 2.96 1.55; C 2.51 3.20 2.39; C 2.95 4.52 2.19; C -0.54 7.56 2.23; C -1.84 7.09 2.40"}}], "denser_layers": "With 10 copies PET-MAD's relaxations left no such layer: two copies came within bonding distance (17 starts); a copy rose out of contact with the slab (15 starts). DFT didn't try that count. Beyond 7 in the cell further copies are unbound against C2H4(g) in every method, so those rows are forced packings. A real layer may saturate well before that.", "unevenness": "In rev-vdW-DF2 these counts lie above patches of a thinner and a denser layer: 5 (0.15 eV a cell). Either the copies gather into islands, or the cell or the search missed a lower arrangement.", "whether_the_methods_agree_on_further_copies": {"margin_eV": 0.05, "on_each_member's_sign": {"agree": 6, "disagree": 3}, "on_each_pair's_order": {"agree": 32, "disagree": 0, "too_close_to_tell": 4}}, "run_times": ["a search for a fragment's layers with the learned potential PET-MAD (144 atoms): 4,421 s on 16 vCPUs (AMD EPYC).", "anneals by molecular dynamics, and relaxations with a learned potential, and not DFT, 9 runs (78 to 126 atoms): 57 to 113 s each on one shared H100.", "relaxations with a learned potential, and not DFT, 9 runs (78 to 126 atoms): 1 to 2 s each on one shared H100.", "rev-vdW-DF2 relaxation of a slab in our DFT code, 39 runs (72 to 126 atoms): 37 to 265 s each on 16 vCPUs (AMD EPYC, Intel Xeon).", "rev-vdW-DF2 single point on a slab in our DFT code, with a search for lower electronic states, 11 runs (72 to 126 atoms): 23 to 679 s each on 16 vCPUs (AMD EPYC).", "r²SCAN+rVV10 single point on a slab in our DFT code, with a search for lower electronic states, 10 runs (72 to 126 atoms): 120 to 429 s each on 16 vCPUs (AMD EPYC, Intel Xeon).", "optB88-vdW single point on a slab in our DFT code, with a search for lower electronic states, 10 runs (72 to 126 atoms): 48 to 109 s each on 16 vCPUs (AMD EPYC).", "RPBE single point on a slab in our DFT code, with a search for lower electronic states, 10 runs (72 to 126 atoms): 37 to 206 s each on 16 vCPUs (AMD EPYC)."]}